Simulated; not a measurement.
{"formula": "Ca3Fe3N5", "space_group": "P-1", "property": "Bader charges", "method": {"name": "r²SCAN, with Bader's analysis of the density", "program": "our DFT code", "known_error": "In our tests on over 100 crystals, our DFT code's and VASP's mean charges of an element differed by 0.01 e in the median, and by about 0.3 e at most, in perchlorates, where our DFT code's match a calculation with all the electrons."}, "notes": ["Sites are numbered by element in the order of the structure's list, and are given only where an element's atoms differ by 0.05 e or more.", "A Bader charge is not an oxidation state: in a salt it's usually smaller, and in an alloy it also counts how the atoms share the space.", "Our own script averages the atoms' charges, and gives any maximum of the density on a bond between two like atoms of a non-metal or metalloid to those atoms.", "The remaining notes are on the crystal's structure and ground state.", "r²SCAN can choose the wrong magnetic order, or give one to a crystal that really has none."], "caution": "The crystal's structure or ground state is in some doubt; see the notes after the results.", "values": {"mean_charges_e": {"Ca": 1.47, "Fe": 1.23, "N": -1.62}, "charges_of_unlike_sites_e": {"N1": -1.59, "N2": -1.6, "N3": -1.67, "N4": -1.64, "N5": -1.58}, "mean_basin_volumes_Å3": {"Ca": 12.6, "Fe": 9.9, "N": 15.7}}, "structure": {"cell": {"a": 5.647, "b": 6.917, "c": 8.356, "alpha": 107.87, "beta": 106.69, "gamma": 94.9}, "sites": [["Ca", "2i", 0.1556, 0.1637, 0.1985], ["Ca", "2i", 0.1719, 0.372, 0.8873], ["Ca", "2i", 0.3051, 0.9173, 0.6029], ["Fe", "2i", 0.1972, 0.4478, 0.5696], ["Fe", "2i", 0.3874, 0.6289, 0.291], ["Fe", "2i", 0.4073, 0.825, 0.975], ["N", "2i", 0.1099, 0.5681, 0.3793], ["N", "2i", 0.245, 0.7331, 0.1099], ["N", "2i", 0.2525, 0.027, 0.8899], ["N", "2i", 0.327, 0.1994, 0.5066], ["N", "2i", 0.4747, 0.6038, 0.7936]], "relaxed_in": "r²SCAN", "starting_structure": "a calculated one from the Materials Project"}, "ground_state": {"method": "r²SCAN", "program": "our DFT code", "energy_above_hull_meV_per_atom": 0, "magnetic_order": "antiferromagnetic"}, "notes_on_the_results": {"notes": ["The remaining notes are on the crystal's structure and ground state.", "Without a U, the gap in r²SCAN of a compound with moments on an open d shell can be several times too narrow."]}, "run_times": {"this_property": ["Our DFT code, r²SCAN single point with Bader charges (44 atoms, 80 k-points, spin-polarised): 1.8 min on 16 vCPUs (AMD EPYC)."]}}